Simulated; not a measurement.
{"formula": "MgZrN2", "space_group": "R-3m", "property": "effective masses", "method": {"name": "r²SCAN without spin–orbit coupling or phonons, as the bare bands' conductivity masses, averaged over each edge's carriers at 300 K", "program": "The DFT code and BoltzTraP2 26.3.1", "known_error": "In our tests against HSE06 with spin–orbit coupling, r²SCAN's mean masses were 8% off for the electrons of 12 semiconductors and 13% off for the holes of nine, which were mostly too light."}, "notes": ["A carrier's mass is the harmonic mean over directions.", "The distance to the next band is the least at one k-point, among the states within 0.1 eV of the edge.", "Coordinates of k are in the reciprocal axes of the conventional cell.", "The remaining notes are on the crystal's structure and ground state.", "The gap in r²SCAN is typically 20 to 30% too narrow, by our tests."], "caution": "The crystal's structure or ground state is in some doubt; see the notes after the results.", "values": {"electron_mass_mₑ": 0.39, "electron_masses_by_direction_mₑ": {"in the ab plane": 0.38, "along c": 0.41}, "electron_density_of_states_mass_mₑ": 1.0, "effective_density_of_conduction_states_at_300_K_per_cm3": 2.5e+19, "conduction_bottom_at": "zone-boundary point k = (0, 0.5, 1)", "distance_to_the_next_conduction_band_eV": 4.2, "hole_mass_mₑ": 0.97, "hole_masses_by_direction_mₑ": {"in the ab plane": 1.1, "along c": 0.74}, "hole_density_of_states_mass_mₑ": 2.9, "effective_density_of_valence_states_at_300_K_per_cm3": 1.3e+20, "valence_top_at": "Γ", "distance_to_the_next_valence_band_eV": 0.0}, "structure": {"cell": {"a": 3.214, "c": 15.383}, "sites": [["Mg", "3a", 0, 0, 0], ["Zr", "3b", 0, 0, 0.5], ["N", "6c", 0, 0, 0.2461]], "relaxed_in": "r²SCAN", "starting_structure": "a calculated one from the Alexandria database"}, "ground_state": {"method": "r²SCAN", "program": "dft", "energy_above_hull_meV_per_atom": 11, "magnetic_order": "none"}, "notes_on_the_results": {"notes": ["Two bands meet at the valence top.", "The remaining notes are on the crystal's structure and ground state.", "The crystal lies 11 meV per atom above another structure of this formula, one from the Materials Project in space group I4_1/amd."]}, "run_times": {"this_property": ["r²SCAN single point with band energies, 6 runs (4 atoms, 196 k-points): from 3 s (bands at 283 k-points) to 7 s (bands at 320 k-points) on 4 vCPUs (AMD EPYC), summing to 32 s.", "BoltzTraP2, band interpolation and Boltzmann transport (4 atoms, 4 bands, 636 irreducible k-points): 13 s on 4 vCPUs (AMD EPYC).", "Together these used 3.0 vCPU-minutes."]}}